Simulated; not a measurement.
{"formula": "Mg6Ni2Ag", "space_group": "Immm", "property": "Bader charges", "method": {"name": "r²SCAN, with Bader's analysis of the density", "program": "our DFT code", "known_error": "In our tests on over 100 crystals, our DFT code's and VASP's mean charges of an element differed by 0.01 e in the median, and by about 0.3 e at most, in perchlorates, where our DFT code's match a calculation with all the electrons."}, "notes": ["Sites are numbered by element in the order of the structure's list, and are given only where an element's atoms differ by 0.05 e or more.", "A Bader charge is not an oxidation state: in a salt it's usually smaller, and in an alloy it also counts how the atoms share the space.", "Our own script averages the atoms' charges, and gives any maximum of the density on a bond between two like atoms of a non-metal or metalloid to those atoms.", "Electrons between the atoms, as in an electride, count as an atom's unless the density has a maximum there."], "values": {"mean_charges_e": {"Mg": 1.4, "Ni": -2.82, "Ag": -2.76}, "charges_of_unlike_sites_e": {"Mg1": 1.39, "Mg2": 1.38, "Mg3": 1.44, "Ni1": -2.7, "Ni2": -2.94, "Ag1": -1.9, "Ag2": -3.62}, "mean_basin_volumes_Å3": {"Mg": 8.0, "Ni": 35.2, "Ag": 43.2}}, "structure": {"cell": {"a": 8.236, "b": 8.534, "c": 9.189}, "sites": [["Mg", "8l", 0, 0.2029, 0.171], ["Mg", "8m", 0.2951, 0, 0.2459], ["Mg", "8n", 0.3147, 0.2812, 0], ["Ni", "4e", 0.1487, 0, 0], ["Ni", "4i", 0, 0, 0.3759], ["Ag", "2b", 0, 0.5, 0.5], ["Ag", "2d", 0.5, 0, 0.5]], "relaxed_in": "r²SCAN", "starting_structure": "a calculated one from the Alexandria database"}, "ground_state": {"method": "r²SCAN", "program": "our DFT code", "energy_above_hull_meV_per_atom": 23, "magnetic_order": "none"}, "run_times": {"this_property": ["Our DFT code, r²SCAN single point with Bader charges (18 atoms, 288 k-points): 28 s on 16 vCPUs (Intel Xeon)."]}}